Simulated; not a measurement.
{"material": "amorphous SiO₂/largely crystalline HfO₂ with an oxide layer of 75% Tc and 25% Ge", "family": "dipole layers between amorphous silica and largely crystalline hafnia", "design": {"dopant": "Ge", "codopant": "Tc", "share": 75}, "added_cations_1e14_per_cm2": {"Ge": 1.81, "Tc": 5.44}, "method": "Learned potentials made this structure. NEP89 quenched the two films, and PET-MAD relaxed them, and then, with every mass set to 25 u, melted the middle of the stack at 5000 K, held it at 3200 K for 4.5 ps, cooled it to 1400 K in 9 ps and then to 100 K, and relaxed it. r²SCAN at 500 eV (PAW, Γ point, dipole correction) then relaxed it for up to 12 steps, towards 0.12 eV/Å. Atoms tagged 0 stayed where the potentials put them, and those tagged 2 moved as one body. The undoped stacks' and crystalline oxides' values were calculated beforehand in the DFT code, with the same PAW files. A threshold shift is the vacuum step of a blank, which is the same stack with a layer of HfO₂, less this stack's. In trials with Tc alone, no chain of bonds joined the silica to the hafnia in 8 of 11 cells. The shift of such a cell is that of two separate faces with the oxide between them, and not of a bonded gate stack.", "check_against_measurements": "This method missed its check: for six elements, differences between mean shifts were 0.32 V off, where 0.25 was allowed and predicting no change gives 0.44. That supports a large change's direction, and not its size. The other quantities are unchecked. No measured shift was compared for Ge. No measured shift was compared for Tc.", "limits": "There is no silicon channel, gate metal or fixed charge, and the layer was put at the interface by hand. The potentials have no explicit long-range electrostatics. PET-MAD's energies favour large dipoles more than r²SCAN's do, so it probably exaggerates differences between layers. The slab's free faces can set its gap. The melt's height is fixed by an assumed volume for each oxide, which the added thickness mostly repeats.", "note": "This is one small glass. Its step scatters from glass to glass by 0.6 to 1.2 V, depending on the layer, so only the mean of many is a prediction. A state's shares are as the DFT code divides it among the atoms, and another division would give other shares.", "zero_of_the_shifts": "The blank only adds HfO₂ to HfO₂, which should shift nothing, yet its vacuum step lies 0.26 ± 0.05 V from that of the stack with no layer, for an unknown cause. So the zero of these shifts is unsure by about that much, and those from the blank were mostly more negative than the measured ones.", "r2SCAN": {"vacuum_step_hafnia_less_silica_eV": -1.745, "slab_gap_eV": 1.494, "highest_filled_state_shares": {"Si": 0.0, "O": 0.93, "Hf": 0.05, "Tc": 0.01, "Ge": 0.0}, "lowest_empty_state_shares": {"Si": 0.0, "O": 0.48, "Hf": 0.03, "Tc": 0.49, "Ge": 0.0}, "threshold_shift_V": 0.272, "largest_force_left_eV_per_angstrom": 0.756, "dopants": {"Ge": {"effective_coordination_number": 4.94, "oxygen_bond_angstrom": 1.826, "share_of_its_oxygens_on_Si": 0.0, "share_of_its_oxygens_on_Hf": 0.8}, "Tc": {"effective_coordination_number": 3.93, "oxygen_bond_angstrom": 1.727, "share_of_its_oxygens_on_Si": 0.12, "share_of_its_oxygens_on_Hf": 0.38}}, "Si_O_Si_bridges": 46, "oxygens_on_one_Si": 4, "O_O_bonds": 0}, "structure_from_the_learned_potentials": {"cell_angstrom": [10.5, 10.5, 31.0], "elements": "Si Si O O O O O Si O O Si O O O Si O O O Si O O Si Si O O O O Si O O O O Si O Si O Si O Si O O O O O Si O Si Si Si O O Si Si O O O O O O Si O O O O O Si O Si Si O Si O O O O Hf O Hf Hf Hf O O O O O O Hf Hf Hf O O O Hf Hf Hf O O O O O Hf O O O O Hf Hf O O Hf O Hf O O O Hf Hf O O O Hf Hf O O Hf O Hf Hf O Hf O Hf O O O O O O O O O O O O O O O Tc O O O Ge O O O Tc O O O O Tc Tc O Tc Tc O O O O O Ge O O O O O O", "tags": "000111010100000011001001000110110001111011011111100000000101101100010110222122122112112112122112112122221111222212121212121111222122111111112222111111111111111111111111111111111", "positions_angstrom": [[7.484, 8.54, 5.968], [7.099, 0.85, 5.956], [1.597, 6.34, 5.626], [5.569, 0.582, 11.852], [5.455, 4.521, 11.861], [8.334, 9.411, 11.24], [4.735, 9.194, 8.634], [1.632, 7.811, 10.808], [6.748, 2.186, 5.09], [0.144, 8.442, 10.7], [2.865, 2.581, 6.093], [6.34, 3.605, 7.201], [8.898, 7.745, 6.015], [1.711, 3.65, 5.656], [1.023, 4.974, 6.267], [5.766, 0.5, 6.856], [2.863, 4.914, 12.498], [8.185, 4.576, 11.668], [5.43, 6.338, 5.731], [4.28, 2.982, 5.453], [6.764, 2.551, 10.65], [6.027, 9.98, 8.107], [9.657, 0.68, 7.787], [10.353, 0.58, 10.88], [5.428, 6.012, 7.347], [2.886, 7.628, 7.583], [1.308, 4.886, 7.869], [3.913, 3.978, 11.748], [1.711, 6.46, 9.918], [9.919, 5.189, 6.075], [6.674, 0.229, 9.396], [0.223, 5.315, 12.509], [6.574, 5.019, 7.983], [10.076, 2.051, 8.581], [5.82, 3.424, 5.66], [1.858, 1.879, 9.891], [5.875, 1.226, 10.382], [9.347, 5.773, 18.763], [1.689, 5.898, 13.06], [6.456, 7.503, 5.302], [4.478, 1.495, 9.612], [10.342, 3.079, 11.146], [7.07, 8.876, 7.516], [1.926, 7.362, 12.326], [6.772, 4.146, 10.982], [6.549, 4.896, 9.564], [9.801, 4.582, 11.38], [4.983, 1.482, 13.074], [9.697, 9.699, 10.386], [3.097, 2.569, 7.692], [2.08, 8.963, 5.496], [1.762, 10.338, 6.327], [2.645, 7.499, 5.978], [8.332, 1.097, 6.976], [2.472, 10.2, 7.77], [7.482, 9.965, 5.156], [10.321, 6.966, 8.026], [2.646, 8.816, 10.042], [4.007, 6.961, 5.288], [0.59, 5.868, 8.949], [4.644, 0.683, 14.456], [2.395, 1.121, 5.572], [9.425, 9.934, 8.808], [3.538, 3.829, 10.155], [0.201, 0.15, 6.656], [9.241, 6.435, 6.905], [7.943, 5.784, 7.596], [0.27, 1.942, 10.105], [3.154, 8.936, 8.504], [9.52, 3.78, 16.695], [3.228, 2.473, 9.299], [5.884, 4.93, 5.004], [5.619, 4.202, 23.98], [5.622, 7.702, 23.973], [8.147, 0.708, 24.174], [7.938, 9.394, 20.744], [8.144, 7.706, 24.171], [4.363, 0.702, 25.557], [0.226, 0.514, 21.796], [9.612, 4.204, 25.569], [2.893, 7.699, 24.164], [2.201, 9.399, 18.128], [8.823, 0.872, 20.924], [0.372, 0.715, 23.976], [4.436, 0.045, 19.332], [1.628, 5.967, 22.302], [4.364, 4.2, 25.562], [0.293, 7.711, 21.847], [0.241, 4.097, 18.429], [5.653, 2.454, 25.937], [3.945, 2.602, 19.413], [0.368, 4.202, 23.986], [9.613, 7.705, 25.558], [2.896, 6.176, 20.28], [8.156, 5.833, 20.458], [3.213, 2.448, 25.992], [5.956, 1.196, 20.998], [1.536, 9.399, 22.28], [0.404, 9.456, 25.92], [9.068, 2.713, 14.066], [1.781, 9.452, 24.453], [0.37, 7.701, 23.975], [2.897, 0.705, 24.167], [3.214, 9.45, 25.978], [0.365, 7.178, 17.132], [0.835, 0.336, 17.801], [0.396, 4.312, 21.8], [6.696, 4.38, 20.328], [8.463, 5.96, 25.991], [9.616, 0.706, 25.56], [5.623, 0.712, 23.978], [1.777, 2.452, 24.466], [3.306, 8.283, 15.75], [5.652, 9.453, 25.925], [9.367, 3.746, 20.414], [7.029, 5.954, 24.462], [7.691, 2.487, 20.43], [8.144, 4.205, 24.183], [3.241, 6.443, 18.378], [3.214, 5.955, 25.988], [2.679, 9.448, 20.003], [7.031, 9.456, 24.461], [9.522, 9.274, 22.074], [7.135, 9.748, 18.969], [5.56, 7.509, 21.863], [4.53, 5.604, 21.517], [4.361, 7.699, 25.552], [1.776, 5.949, 24.465], [8.465, 9.455, 25.989], [2.195, 6.502, 16.624], [0.403, 5.957, 25.937], [7.029, 2.456, 24.468], [1.497, 7.667, 20.222], [0.986, 2.422, 22.184], [3.116, 0.636, 21.39], [3.933, 8.018, 20.864], [5.49, 0.38, 16.749], [1.059, 2.992, 14.98], [6.814, 1.921, 18.737], [6.672, 9.234, 22.253], [8.465, 2.454, 25.996], [5.652, 5.953, 25.929], [0.405, 2.452, 25.939], [2.893, 4.201, 24.18], [9.574, 5.977, 21.86], [6.139, 2.397, 13.827], [6.859, 5.838, 22.391], [5.799, 1.852, 15.623], [0.773, 9.143, 15.446], [0.64, 2.207, 18.395], [1.455, 4.66, 20.078], [5.955, 0.394, 18.466], [4.356, 3.045, 21.986], [6.994, 2.94, 22.324], [3.881, 2.489, 12.438], [4.313, 1.728, 20.8], [9.272, 7.894, 19.985], [7.405, 2.07, 16.057], [8.078, 7.584, 17.2], [9.951, 5.237, 9.899], [2.359, 9.678, 15.231], [10.002, 2.61, 15.455], [6.523, 8.207, 13.15], [9.466, 7.676, 18.084], [7.985, 9.015, 13.023], [2.498, 9.993, 13.588], [4.883, 3.094, 16.256], [6.896, 7.423, 20.391], [1.556, 4.767, 17.198], [9.217, 8.029, 13.594], [5.782, 4.335, 22.032], [0.949, 0.118, 19.968], [10.072, 0.992, 16.151], [7.927, 10.412, 13.964], [2.334, 0.648, 16.219], [9.847, 9.415, 18.024], [1.844, 6.073, 14.652]]}, "structure_after_r2SCAN": {"cell_angstrom": [10.5, 10.5, 31.0], "elements": "Si Si O O O O O Si O O Si O O O Si O O O Si O O Si Si O O O O Si O O O O Si O Si O Si O Si O O O O O Si O Si Si Si O O Si Si O O O O O O Si O O O O O Si O Si Si O Si O O O O Hf O Hf Hf Hf O O O O O O Hf Hf Hf O O O Hf Hf Hf O O O O O Hf O O O O Hf Hf O O Hf O Hf O O O Hf Hf O O O Hf Hf O O Hf O Hf Hf O Hf O Hf O O O O O O O O O O O O O O O Tc O O O Ge O O O Tc O O O O Tc Tc O Tc Tc O O O O O Ge O O O O O O", "tags": "000111010100000011001001000110110001111011011111100000000101101100010110222122122112112112122112112122221111222212121212121111222122111111112222111111111111111111111111111111111", "positions_angstrom": [[7.484, 8.54, 5.968], [7.099, 0.85, 5.956], [1.597, 6.34, 5.626], [5.425, 0.53, 11.716], [5.414, 4.499, 11.848], [8.304, 9.462, 11.233], [4.735, 9.194, 8.634], [1.601, 7.825, 10.795], [6.748, 2.186, 5.09], [0.109, 8.446, 10.707], [2.865, 2.581, 6.093], [6.34, 3.605, 7.201], [8.898, 7.745, 6.015], [1.711, 3.65, 5.656], [1.023, 4.974, 6.267], [5.766, 0.5, 6.856], [2.826, 4.954, 12.446], [8.152, 4.583, 11.657], [5.43, 6.338, 5.731], [4.28, 2.982, 5.453], [6.764, 2.537, 10.68], [6.027, 9.98, 8.107], [9.657, 0.68, 7.787], [10.364, 0.586, 10.879], [5.428, 6.012, 7.347], [2.886, 7.628, 7.583], [1.308, 4.886, 7.869], [3.857, 4.03, 11.662], [1.674, 6.459, 9.933], [9.919, 5.189, 6.075], [6.687, 0.252, 9.367], [0.172, 5.328, 12.457], [6.574, 5.019, 7.983], [10.076, 2.051, 8.581], [5.82, 3.424, 5.66], [1.862, 1.918, 9.903], [5.861, 1.248, 10.32], [8.787, 5.488, 18.213], [1.627, 5.9, 12.999], [6.456, 7.503, 5.302], [4.495, 1.58, 9.544], [10.311, 3.08, 11.138], [7.07, 8.876, 7.516], [1.881, 7.382, 12.32], [6.743, 4.137, 10.979], [6.531, 4.879, 9.562], [9.758, 4.581, 11.338], [4.722, 1.417, 12.87], [9.684, 9.717, 10.391], [3.097, 2.569, 7.692], [2.08, 8.963, 5.496], [1.762, 10.338, 6.327], [2.645, 7.499, 5.978], [8.332, 1.097, 6.976], [2.472, 10.2, 7.77], [7.482, 9.965, 5.156], [10.321, 6.966, 8.026], [2.624, 8.816, 10.033], [4.007, 6.961, 5.288], [0.579, 5.861, 8.942], [4.247, 0.6, 14.178], [2.395, 1.121, 5.572], [9.42, 9.939, 8.812], [3.509, 3.925, 10.066], [0.201, 0.15, 6.656], [9.241, 6.435, 6.905], [7.943, 5.784, 7.596], [0.271, 1.949, 10.1], [3.154, 8.936, 8.504], [9.046, 3.453, 16.209], [3.215, 2.523, 9.281], [5.884, 4.93, 5.004], [5.098, 3.778, 23.472], [5.101, 7.279, 23.466], [7.626, 0.285, 23.666], [7.454, 9.009, 20.303], [7.623, 7.283, 23.663], [3.842, 0.278, 25.049], [-0.237, 0.1, 21.273], [9.092, 3.781, 25.061], [2.372, 7.275, 23.656], [1.56, 8.676, 17.559], [8.367, 0.483, 20.411], [-0.149, 0.291, 23.468], [3.862, -0.44, 18.801], [1.096, 5.551, 21.811], [3.843, 3.776, 25.055], [-0.248, 7.29, 21.341], [-0.274, 3.818, 17.951], [5.132, 2.03, 25.429], [3.385, 2.09, 18.899], [-0.153, 3.779, 23.478], [9.092, 7.282, 25.05], [2.401, 5.735, 19.856], [7.625, 5.433, 19.913], [2.692, 2.024, 25.484], [5.435, 0.741, 20.472], [1.027, 8.967, 21.728], [-0.117, 9.033, 25.412], [8.687, 2.305, 13.626], [1.26, 9.029, 23.945], [-0.15, 7.277, 23.468], [2.376, 0.282, 23.659], [2.693, 9.026, 25.47], [-0.407, 6.957, 16.462], [0.371, 0.004, 17.283], [-0.125, 3.899, 21.292], [6.187, 3.954, 19.82], [7.942, 5.537, 25.483], [9.095, 0.282, 25.053], [5.102, 0.289, 23.47], [1.256, 2.029, 23.958], [3.146, 8.267, 15.245], [5.131, 9.03, 25.417], [8.867, 3.368, 19.836], [6.508, 5.531, 23.955], [7.192, 2.074, 19.929], [7.623, 3.782, 23.675], [2.935, 6.214, 18.039], [2.693, 5.531, 25.481], [2.165, 8.942, 19.478], [6.51, 9.033, 23.953], [9.027, 8.894, 21.621], [6.613, 9.319, 18.55], [5.059, 7.099, 21.378], [4.026, 5.177, 21.045], [3.84, 7.276, 25.045], [1.255, 5.526, 23.957], [7.944, 9.032, 25.481], [1.74, 6.692, 16.489], [-0.118, 5.533, 25.429], [6.508, 2.033, 23.96], [0.965, 7.197, 19.724], [0.47, 2.002, 21.671], [2.612, 0.155, 20.904], [3.378, 7.612, 20.489], [5.114, -0.041, 16.307], [0.638, 2.674, 14.615], [6.3, 1.475, 18.282], [6.161, 8.818, 21.772], [7.944, 2.031, 25.489], [5.131, 5.53, 25.421], [-0.116, 2.028, 25.432], [2.372, 3.778, 23.672], [9.05, 5.562, 21.312], [5.882, 2.251, 13.71], [6.352, 5.416, 21.882], [5.572, 1.531, 15.411], [0.561, 8.778, 14.819], [0.209, 1.908, 17.769], [0.991, 4.204, 19.631], [5.432, -0.057, 18.039], [3.867, 2.616, 21.458], [6.498, 2.514, 21.819], [3.718, 2.507, 12.249], [3.779, 1.274, 20.314], [8.786, 7.548, 19.5], [7.202, 1.616, 15.804], [7.418, 7.304, 16.736], [9.919, 5.218, 9.857], [2.084, 9.524, 14.695], [9.581, 2.238, 15.037], [6.069, 7.958, 12.238], [8.85, 7.415, 17.551], [7.487, 8.695, 12.695], [2.246, 10.032, 13.101], [4.769, 2.759, 16.194], [6.391, 7.022, 19.907], [0.912, 4.954, 16.986], [8.509, 7.532, 13.327], [5.29, 3.911, 21.531], [0.535, -0.265, 19.401], [9.671, 0.569, 15.648], [7.169, 9.848, 13.882], [1.914, 0.34, 15.894], [9.243, 9.146, 17.551], [1.722, 6.052, 14.591]]}, "run_times": ["melt and quench of 2 cells with the learned potential PET-MAD, 64 runs (177 atoms): 2,318 to 9,558 s each on 4 vCPUs (AMD EPYC, Intel Xeon).", "r²SCAN relaxation, 124 runs (177 atoms): 171 to 2,116 s each on 16 vCPUs (AMD EPYC, Intel Xeon).", "HSE06 single point, 3 runs (177 atoms): 938 to 993 s each on 16 vCPUs (AMD EPYC)."]}